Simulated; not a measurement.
{"formula": "BiIn3S4", "space_group": "Cc", "property": "piezoelectric response", "method": {"name": "r²SCAN+rVV10, from the Berry phases and stresses of strained cells, the Born charges and the vibrations at Γ, at 0 K, with the response to a field in r²SCAN", "program": "dft", "known_error": "In our tests of r²SCAN on three crystals like wurtzite, d₃₃ was 2 to 20% from the measured one, and a soft crystal's coefficients, or those whose electrons' and atoms' parts largely cancel, can be much further off."}, "notes": ["The coefficients are the independent ones of one domain, in Voigt's notation, with x along a and y in the plane of a and b. e is for a held strain, and d for a free crystal. Both change sign in the inverted crystal.", "The values leave out spin–orbit coupling.", "The remaining notes are on the crystal's structure and ground state.", "With spin–orbit coupling a gap in r²SCAN+rVV10 is usually too narrow, so it needn't be nearer the real one than the gap without."], "caution": "Some of these results are doubtful; see the notes after them.", "values": {"largest_longitudinal_e_C_per_m2": 0.73, "largest_longitudinal_d_pC_per_N": 19.0, "largest_shear_d_pC_per_N": 38.6, "size_of_hydrostatic_d_pC_per_N": 16.7, "largest_longitudinal_g_mV_m_per_N": 127, "largest_thickness_coupling_k2_percent": 8.1, "largest_shear_thickness_coupling_k2_percent": null, "largest_clamped_film_e31f_C_per_m2": 0.72, "largest_harvesting_figure_GPa": 3.0, "e_C_per_m2": {"e11": -0.33, "e12": -0.05, "e13": -0.34, "e15": -0.09, "e24": 0.45, "e26": -0.15, "e31": -0.17, "e32": -0.45, "e33": -0.67, "e35": -0.03}, "d_pC_per_N": {"d11": -2.5, "d12": 2.8, "d13": -7.8, "d15": -7.5, "d24": 38.5, "d26": -2.7, "d31": 5.7, "d32": -4.7, "d33": -15.8, "d35": -10.8}, "elastic_constants_GPa": {"C11": 74.6, "C12": 28.8, "C13": 28.3, "C22": 61.9, "C23": 24.1, "C33": 50.9, "C44": 11.4, "C55": 17.8, "C66": 18.1, "C15": 0.8, "C25": -5.5, "C35": -8.2, "C46": -2.6}}, "structure": {"cell": {"a": 13.401, "b": 7.148, "c": 8.696, "beta": 102.54}, "sites": [["Bi", "4a", 0, 0.0901, 0], ["In", "4a", 0.0297, 0.3911, 0.7802], ["In", "4a", 0.278, 0.0822, 0.6333], ["In", "4a", 0.3022, 0.3843, 0.287], ["S", "4a", 0.1734, 0.3974, 0.6315], ["S", "4a", 0.1995, 0.0974, 0.3321], ["S", "4a", 0.3701, 0.2204, 0.0705], ["S", "4a", 0.453, 0.2276, 0.7365]], "relaxed_in": "r²SCAN+rVV10", "starting_structure": "a calculated one from the Alexandria database"}, "ground_state": {"method": "r²SCAN+rVV10", "program": "dft", "energy_above_hull_meV_per_atom": 118, "magnetic_order": "none"}, "notes_on_the_results": {"notes": ["The longitudinal e is largest in size along (x, y, z) = (0.30, 0.00, 0.95), at −0.73 C/m². Of that, +0.27 comes from the electrons with the atoms held, and −1.00 from the atoms' shifts.", "A plate's most nearly longitudinal thickness vibration has a coupling k² of up to 8.1%, with the plate's normal along (x, y, z) = (0.31, 0.00, 0.95). Along it, the static permittivity with the cell held is 15.3, and the stiffness against stretching is 45 GPa. A shear thickness vibration's k² is too unsure to count as a result, since a small error in the forces would change it by more than a quarter.", "In a film that its substrate holds in the plane, the transverse coefficient e₃₁,f, which is the charge on its faces for a stretch in the plane, is up to 0.72 C/m² in size, with the film's normal along (x, y, z) = (0.00, 0.82, 0.57). With that normal, e₃₁,f is −0.72 C/m² for a stretch along (x, y, z) = (−0.09, −0.57, 0.82), against −0.10 for one across that. Of the −0.72, −0.19 comes from the electrons with the atoms held, and −0.53 from the atoms' shifts, to which the vibration at 34 cm⁻¹ (50% In, 36% Bi and 14% S, by kinetic energy) gives −0.41. The harvesting figure e₃₁,f²/ε is up to 3.0 GPa, with the normal along (x, y, z) = (0.08, 0.79, 0.60), where e₃₁,f is 0.71 C/m² in size and the film's relative permittivity is 19.3.", "In size, the largest longitudinal d is 19.0 pC/N, along (x, y, z) = (0.33, 0.00, 0.95). The largest voltage coefficient g of a plate with electrodes on its faces, which is d over the free crystal's permittivity, both along its normal, is 127 mV m/N, along (x, y, z) = (0.34, 0.00, 0.94). The largest shear coefficient of any cut is 38.6 pC/N in size, with the field along b, and the shear in a plane that contains the field. The hydrostatic coefficient, which is the polarisation that an equal pressure on all sides gives, is 16.7 pC/N in size.", "Those oversensitive figures came out as follows: the shear k² 5.9%.", "The remaining notes are on the crystal's structure and ground state.", "Spin–orbit coupling narrows the gap in r²SCAN+rVV10 little, if at all. In our tests on such compounds of Pb, Bi or Po, that gap was typically 20 to 30% narrower than HSE06's, which may itself be too wide."]}, "run_times": {"this_property": ["r²SCAN+rVV10 finite-difference Γ-point phonons with their ground state (16 atoms, 72 k-points): 6.9 min on 16 vCPUs (AMD EPYC).", "r²SCAN DFPT permittivity and Born charges with their ground state (16 atoms, 72 k-points, 180-point k-mesh for the density and further k-points of its own for the field's response): 3.0 min on 16 vCPUs (AMD EPYC).", "r²SCAN+rVV10 single point with Berry-phase polarisation, 9 runs (16 atoms, 294 k-points): 26 s to 1.9 min each on 16 vCPUs, summing to 8.6 min.", "Together these used 4.9 vCPU-hours."]}}